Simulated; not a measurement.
{"formula": "MgCdS2", "space_group": "P-4m2", "property": "surface energy and band edges", "of": {"face": "(1 0 0)", "terminations": ["MgS, with CdS at 2.04 Å beneath it as cut", "CdS, with MgS at 2.04 Å beneath it as cut"]}, "method": {"name": "r²SCAN on a slab, with HSE06 for the band edges that are marked so", "program": "dft", "known_error": "In our tests on ten faces, ionisation energies were on average 0.4 eV off in HSE06 and 0.8 in r²SCAN, and up to 1.1 and 1.7 too low (MgO), and seven faces' affinities 0.3 and 0.4 eV off on average, and up to 0.9 and 1.2; the surface energy is untested."}, "notes": ["The band edges are the crystal's own, and leave out the face's states in the gap, which either side may hold.", "The cut breaks 4.3 Cd–S (2.54 Å) and 4.3 Mg–S (2.45 Å) bonds per nm², for the two new faces together.", "The slab's two sides differ, so its energy and stress are their means, and any pair of numbers is in the order of the terminations.", "The slab is bare and stoichiometric. A learned potential (PET-OMat) chose its cut and starting positions, from which r²SCAN relaxed it, with its middle held. A reconstruction may have been missed.", "The remaining notes are on the crystal's structure and ground state.", "The gap in r²SCAN is typically 20 to 30% too narrow, by our tests."], "caution": "The crystal's structure or ground state is in some doubt; see the notes after the results.", "values": {"mean_surface_energy_J_per_m2": 0.57, "ionisation_energy_eV": [6.35, 6.71], "electron_affinity_eV": [3.71, 4.08], "ionisation_energy_hse06_eV": [6.74, 7.08], "electron_affinity_hse06_eV": [3.59, 3.93], "filled_surface_states_above_valence_top_eV": 0.21, "mean_tensile_surface_stress_averaged_over_directions_N_per_m": 0.0, "outer_atoms_move_out_from_slab_middle_A": [{"Mg": -0.38, "S": 0.14}, {"Cd": -0.44, "S": 0.09}]}, "structure": {"cell": {"a": 4.087, "c": 5.743}, "sites": [["Mg", "1a", 0, 0, 0], ["Cd", "1c", 0.5, 0.5, 0.5], ["S", "2g", 0, 0.5, 0.2367]], "relaxed_in": "r²SCAN", "starting_structure": "a calculated one from the Alexandria database", "slab": {"atoms": 24, "thickness_A": 24.5, "surface_cell": {"a": 4.09, "b": 5.74, "gamma": 90.0}}}, "ground_state": {"method": "r²SCAN", "program": "dft", "energy_above_hull_meV_per_atom": 17, "magnetic_order": "none"}, "notes_on_the_results": {"notes": ["The remaining notes are on the crystal's structure and ground state.", "Learned potentials relaxed some other structures of this formula and put them higher, and DFT didn't calculate them, so one may still be lower."]}, "run_times": {"this_property": ["The learned potential PET-OMat, first guess at the structure, which DFT may not use (4 atoms): 9 s on 4 vCPUs (AMD EPYC).", "The learned potential PET-OMat, screening and relaxations of candidate slabs, 3 runs (at most 128 atoms): from 23 s (1 face) to 2.1 min (12 faces) on 16 vCPUs, summing to 3.1 min.", "r²SCAN single point, 12 runs: from 7 s (4 atoms, 120 k-points) to 51 s (28 atoms, 12 k-points, cell with vacuum) on 4 vCPUs (AMD EPYC), summing to 5.2 min.", "r²SCAN single point (40 atoms, 12 k-points, cell with vacuum): 30 s on 16 vCPUs (AMD EPYC).", "r²SCAN relaxation in a fixed cell, 6 runs (cell with vacuum): from 10 s (16 atoms, 12 k-points, 4 steps) to 25 s (40 atoms, 6 k-points, 5 steps) on 16 vCPUs (AMD EPYC), summing to 95 s.", "r²SCAN single point with band energies, 3 runs (cell with vacuum): from 30 s (24 atoms, 20 k-points, bands at 33 k-points) to 78 s (40 atoms, 12 k-points, bands at 22 k-points) on 16 vCPUs (AMD EPYC), summing to 2.3 min.", "r²SCAN single point with band energies, 2 runs (4 atoms, bands at 1 k-point): 6 s (108 k-points) and 6 s (72 k-points) on 4 vCPUs (AMD EPYC).", "HSE06 single point with band energies (4 atoms, 108 k-points, bands at 1 k-point): 14 s on 16 vCPUs (AMD EPYC).", "HSE06 single point, 3 runs (cell with vacuum): from 94 s (16 atoms, 9 k-points) to 6.5 min (28 atoms, 6 k-points) on 16 vCPUs (AMD EPYC), summing to 12 min.", "Together these used 5.6 vCPU-hours.", "These runs were for 3 cuts of its faces together."]}}